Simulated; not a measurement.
{"property": "hyperfine couplings of a paramagnetic defect, as ESR and ENDOR would see them", "host": "4H-SiC", "formula": "SiC", "defect": "S on a site of C next to a vacancy of C", "symbol": "S_C–v_C", "charge": 1, "spin_S": "1/2", "lies_on": "the hexagonal site of C and the quasi-cubic site of C", "method": "Every coupling is calculated by DFT, and not measured, in the plane-wave PAW program VASP 6.6.1 (a patched build), with the tensors as in Szász, Hornos, Marsman and Gali (Phys. Rev. B 88, 075202). Each is under its method's name: the screened hybrid HSE06; DD-PBE0, an unscreened hybrid with a share of 1/ε∞ = 0.151 of exact exchange (with ε∞ from r²SCAN in our DFT code); the meta-GGA r²SCAN; or the GGA PBEsol. With less exact exchange a trapped carrier tends to spread further. The cell has 160 sites, on r²SCAN's lattice from our DFT code, with the Γ point alone, a cutoff of 400 eV and the PAW files C, S_GW and Si_GW. The starting structure and the spin came from an earlier search over sites, shapes and spins, in r²SCAN and HSE06 in our DFT code. HSE06 relaxed it at that spin, aiming at forces under 0.05 eV/Å. Each method was then made self-consistent at that one structure and spin, from HSE06's orbitals. To show the one k-point's error, which is probably smaller in the hybrids, PBEsol was also run on a 2×2×2 Monkhorst–Pack mesh. The contact term includes VASP's perturbative term for the core's polarisation at C, which VASP finds with a GGA's potential in every method. It leaves out the frozen core's polarisation at S and Si. The calculation is scalar-relativistic, with no spin–orbit coupling, and so has no g shift and no orbital term. It has no vibrations either. Nuclear spins, moments and abundances are from EasySpin's table, after Stone (IAEA INDC(NDS)-0658 and 0650).", "lab_check": "For nuclei other than transition-metal guests' own, the method passed its check against 73 measured couplings of 45 centres: HSE06's median error in a coupling's size was 7%, with 65 within 30%. DD-PBE0's was 7%, r²SCAN's 10% and PBEsol's 19%. HSE06's median error in 16 measured quadrupole couplings' sizes was 8%, and 58 of 71 centres had the point group of their source's model. Signs weren't checked, and many of the measured values were read from abstracts or from others' tables. Another 8 measured centres have no finished calculation.", "known_error": "In tests in HSE06 on a few centres, the largest coupling of the atom with the most spin changed by up to 7% in a cell twice as large (5 centres, in SiC, AlN, Si₃N₄ and HfO₂), by up to 3% with a higher cutoff and finer grids (9 centres), and by under 1% when relaxed further (10). In the first two of those tests, weaker couplings changed by up to 11% and 6%. All of those were at the Γ point. For five more centres in smaller cells of InGaZnO₄, In₂O₃ and ZnO, three of them at a mean-value point, the higher cutoff and finer grids changed none by over 4%. In narrower gaps the spin reaches further, and the errors are larger: for Se⁺ in Si, in PBEsol, 512 sites on a mesh changed the nearest Si's coupling by about 20%, and a weaker one by over a factor of two. Each PAW file was tested on a few small radicals or free ions, against all-electron X2C in PySCF in the same functional, with the coupling's operator by our own code. Each isotope below has VASP's error in a for the worst test with s-like spin, and for the worst with pure p or d spin, whose a comes from polarisation alone, where there was such a test. Those errors are percentages of the all-electron HSE06 value, and a positive one lies on the side away from zero. With p or d spin, much of r²SCAN's and PBEsol's difference from HSE06 in a is this error in the core's treatment, so b and the atoms' spins compare the functionals more fairly. The field gradients weren't tested in that way. Quadrupole couplings of B, Zn, Ga, Ge and In may be somewhat off. Searching 61 defects again, with three times the random moves, found a lower state at 7 of their 183 stable charges (4%).", "definitions": "Couplings are for H = S·A·I, with the state's whole spin S, and include the sign of the isotope's magnetic moment. The isotropic part a is the contact term. The axial part b is half of the dipolar principal value of largest size, so an axial tensor has a + 2b along its axis and a − b across it. At g = 2, 28.0 MHz splits a line by 1 mT. Vzz is the electric field gradient's principal value of largest size, and η is |Vxx − Vyy|/|Vzz|. In the methods other than HSE06, b and Vzz are from the principal values whose axes lie nearest to HSE06's. An atom's spin is the net spin, in electrons, of all the space that is nearer to it than to any other atom, so a vacancy's is shared among its neighbours. The parts by angular momentum are those within its PAW sphere, which misses much of a diffuse orbital and can take in some of a neighbour's. Places are in Å from the defect's middle. They and the axes are in the Cartesian frame of the primitive cell below. A small v is a vacancy.", "structure_in_HSE06": {"in_words": "One S lies on a 4-fold site of C, with 4 Si at 2.15 to 2.44 Å. A 4-fold site of C is empty, 3.01 Å from the S. Of the host's other atoms, these have drawn together: Si–Si from 3.08 to 2.33 Å.", "atoms_as_element_x_y_z_spin": ["S -0.76 -0.44 1.22 0.00", "Si -0.32 -0.18 -1.16 0.12", "Si 0.69 2.20 -0.53 0.22", "Si 2.26 -0.51 -0.53 0.22", "Si 0.62 0.36 -3.23 0.02", "Si 0.96 0.56 2.05 0.00", "Si -0.77 -2.45 2.01 0.00", "Si -2.51 0.56 2.01 0.00"]}, "spin_on_all_atoms_by_element": {"HSE06": {"C": 0.35, "S": 0.0, "Si": 0.65}, "DD-PBE0": {"C": 0.36, "S": 0.0, "Si": 0.64}, "r²SCAN": {"C": 0.36, "S": 0.0, "Si": 0.64}, "PBEsol": {"C": 0.37, "S": 0.0, "Si": 0.62}, "PBEsol on the mesh": {"C": 0.36, "S": 0.0, "Si": 0.64}}, "isotopes": {"³³S": {"I": "3/2", "γ/2π_MHz/T": 3.272, "Q_barn": -0.0678, "natural_abundance_percent": 0.76, "tests_on_radicals": {"with s-like spin": {"all_electron_a_in_HSE06_MHz": 230, "VASP's_error_percent": {"HSE06": 1, "r²SCAN": -3, "PBEsol": 3}}, "with pure p spin": {"all_electron_a_in_HSE06_MHz": 34.3, "VASP's_error_percent": {"HSE06": -1, "r²SCAN": -18, "PBEsol": 18}}, "VASP's_error_in_b_in_HSE06_percent": 0}}, "²⁹Si": {"I": "1/2", "γ/2π_MHz/T": -8.465, "natural_abundance_percent": 4.6832, "tests_on_radicals": {"with s-like spin": {"all_electron_a_in_HSE06_MHz": -416, "VASP's_error_percent": {"HSE06": 1, "r²SCAN": -5, "PBEsol": 2}}, "with pure p spin": {"all_electron_a_in_HSE06_MHz": -145, "VASP's_error_percent": {"HSE06": 3, "r²SCAN": -15, "PBEsol": 8}}, "VASP's_error_in_b_in_HSE06_percent": -1}}, "¹³C": {"I": "1/2", "γ/2π_MHz/T": 10.708, "natural_abundance_percent": 1.07, "tests_on_radicals": {"with s-like spin": {"all_electron_a_in_HSE06_MHz": 288, "VASP's_error_percent": {"HSE06": 1, "r²SCAN": 9, "PBEsol": 5}}, "with pure p spin": {"all_electron_a_in_HSE06_MHz": 83.2, "VASP's_error_percent": {"HSE06": 5, "r²SCAN": 40, "PBEsol": 19}}, "VASP's_error_in_b_in_HSE06_percent": 3}}}, "about_the_shells": "No symmetry was imposed on the runs. The approximate point group has those of the crystal's operations that keep the nearby atoms within 0.07 Å (0.2 Å in a flexible network, if its bonds match), and the main spins and their couplings within 15%, in HSE06 or on a mesh if one was run. Spins and tensors are averaged over it, since the supercell and its k-point often have less symmetry than the defect. Where they split like nuclei by more than that, the group found is too low. A shell is the nuclei of one element that lie about as far from the defect's middle and whose principal values match within about 5% of the largest, by symmetry or by chance. Its values are their mean, and its place, neighbours and axis are those of one of them. Only the defect's own atoms, those with the most spin and the most strongly coupled are given, and none that lies nearly as close to the defect's image in the next cell. The values are for one frozen structure, whose spin can be gathered on fewer atoms than ESR finds. A real centre that hops or tunnels between like distortions shows their average, and one on another of the host's sites may differ.", "approximate_point_group": "Cs", "shells": [{"nucleus": "³³S", "count": 1, "role": "the defect's own", "place_Å": "-0.76 -0.44 1.22", "from_the_nearest_atom_with_the_most_spin_Å": 3.48, "neighbours": "4 Si at 2.15 to 2.44 Å", "spin_on_each_atom": {"HSE06": -0.003, "DD-PBE0": -0.001, "r²SCAN": -0.002, "PBEsol": 0.002, "PBEsol on the mesh": 0.001}, "spin_in_its_sphere_in_HSE06": {"s": -0.001, "p": -0.002, "d": -0.001}, "isotropic_a_MHz": {"HSE06": -7.7, "DD-PBE0": -6.36, "r²SCAN": -6.52, "PBEsol": -4.35, "PBEsol on the mesh": -4.03}, "axial_b_MHz": {"HSE06": -0.35, "DD-PBE0": -0.28, "r²SCAN": -0.26, "PBEsol": -0.17, "PBEsol on the mesh": -0.18}, "principal_values_in_HSE06_MHz": [-8.4, -7.4, -7.3], "axis_of_b_in_HSE06": "0.12 0.07 0.99", "quadrupole_coupling_eQVzz/h_MHz": {"HSE06": 8.05, "DD-PBE0": 7.9, "r²SCAN": 7.66, "PBEsol": 7.26, "PBEsol on the mesh": 7.83}, "η_in_HSE06": 0.36}, {"nucleus": "²⁹Si", "count": 2, "role": "the one with the most spin in HSE06", "place_Å": "0.69 2.20 -0.53", "neighbours": "3 C at 1.88 to 1.91 Å", "spin_on_each_atom": {"HSE06": 0.225, "DD-PBE0": 0.217, "r²SCAN": 0.222, "PBEsol": 0.199, "PBEsol on the mesh": 0.201}, "spin_in_its_sphere_in_HSE06": {"s": 0.025, "p": 0.086, "d": 0.006}, "isotropic_a_MHz": {"HSE06": -222, "DD-PBE0": -211, "r²SCAN": -239, "PBEsol": -191, "PBEsol on the mesh": -207}, "axial_b_MHz": {"HSE06": -29.5, "DD-PBE0": -28.4, "r²SCAN": -28.8, "PBEsol": -25.7, "PBEsol on the mesh": -25.2}, "principal_values_in_HSE06_MHz": [-281, -195, -192], "axis_of_b_in_HSE06": "0.09 0.95 0.30"}, {"nucleus": "²⁹Si", "count": 1, "place_Å": "-0.32 -0.18 -1.16", "from_the_nearest_atom_with_the_most_spin_Å": 2.66, "neighbours": "2 C at 2.01 Å, 1 Si at 2.33 Å and 1 S at 2.44 Å", "spin_on_each_atom": {"HSE06": 0.116, "DD-PBE0": 0.118, "r²SCAN": 0.116, "PBEsol": 0.121, "PBEsol on the mesh": 0.119}, "spin_in_its_sphere_in_HSE06": {"s": -0.007, "p": 0.006, "d": 0.028}, "isotropic_a_MHz": {"HSE06": 63.3, "DD-PBE0": 52.2, "r²SCAN": 56.1, "PBEsol": 23.8, "PBEsol on the mesh": 23.6}, "axial_b_MHz": {"HSE06": -7.58, "DD-PBE0": -7.37, "r²SCAN": -8.15, "PBEsol": -6.72, "PBEsol on the mesh": -6.28}, "principal_values_in_HSE06_MHz": [74.5, 67.2, 48.1], "axis_of_b_in_HSE06": "-0.50 0.87 0.00"}, {"nucleus": "¹³C", "count": 2, "place_Å": "-0.69 -2.15 -1.28", "from_the_nearest_atom_with_the_most_spin_Å": 3.46, "neighbours": "4 Si at 1.87 to 2.01 Å", "spin_on_each_atom": {"HSE06": 0.048, "DD-PBE0": 0.048, "r²SCAN": 0.049, "PBEsol": 0.048, "PBEsol on the mesh": 0.049}, "spin_in_its_sphere_in_HSE06": {"s": 0.006, "p": 0.025}, "isotropic_a_MHz": {"HSE06": 35.8, "DD-PBE0": 34.4, "r²SCAN": 38.7, "PBEsol": 31.8, "PBEsol on the mesh": 33.7}, "core's_part_of_a_in_HSE06_MHz": -4.54, "axial_b_MHz": {"HSE06": 4.62, "DD-PBE0": 4.61, "r²SCAN": 4.72, "PBEsol": 4.5, "PBEsol on the mesh": 4.59}, "principal_values_in_HSE06_MHz": [45.1, 31.4, 31.1], "axis_of_b_in_HSE06": "0.04 0.95 0.31"}, {"nucleus": "¹³C", "count": 2, "place_Å": "-0.79 3.13 -1.22", "from_the_nearest_atom_with_the_most_spin_Å": 1.88, "neighbours": "4 Si at 1.87 to 1.90 Å", "spin_on_each_atom": {"HSE06": 0.069, "DD-PBE0": 0.069, "r²SCAN": 0.07, "PBEsol": 0.069, "PBEsol on the mesh": 0.058}, "spin_in_its_sphere_in_HSE06": {"s": 0.005, "p": 0.038}, "isotropic_a_MHz": {"r²SCAN": 31.3, "PBEsol": 18.4, "PBEsol on the mesh": 26.1}, "core's_part_of_a_in_HSE06_MHz": -7.74, "axial_b_MHz": {"HSE06": 7.34, "DD-PBE0": 7.37, "r²SCAN": 7.67, "PBEsol": 7.26, "PBEsol on the mesh": 5.54}, "principal_values_in_HSE06_MHz": [39.2, 17.3, 17.0], "axis_of_b_in_HSE06": "-0.53 0.85 -0.06"}, {"nucleus": "²⁹Si", "count": 2, "place_Å": "5.36 -0.45 -0.59", "from_the_nearest_atom_with_the_most_spin_Å": 3.1, "neighbours": "4 C at 1.88 to 1.91 Å", "spin_on_each_atom": {"HSE06": 0.006, "DD-PBE0": 0.006, "r²SCAN": 0.006, "PBEsol": 0.007, "PBEsol on the mesh": 0.007}, "spin_in_its_sphere_in_HSE06": {"s": 0.001, "p": 0.002, "d": 0.001}, "isotropic_a_MHz": {"HSE06": -9.45, "DD-PBE0": -9.57, "r²SCAN": -9.91, "PBEsol": -10.1, "PBEsol on the mesh": -10.0}, "axial_b_MHz": {"HSE06": -0.9, "DD-PBE0": -0.9, "r²SCAN": -0.89, "PBEsol": -0.9, "PBEsol on the mesh": -0.89}, "principal_values_in_HSE06_MHz": [-11.2, -8.59, -8.52], "axis_of_b_in_HSE06": "-0.62 0.67 -0.41"}, {"nucleus": "²⁹Si", "count": 2, "caution": "Some of these results are doubtful; see the notes after them.", "place_Å": "-0.78 4.89 -0.59", "from_the_nearest_atom_with_the_most_spin_Å": 3.07, "neighbours": "4 C at 1.87 to 1.90 Å", "spin_on_each_atom": {"HSE06": 0.012, "DD-PBE0": 0.013, "r²SCAN": 0.013, "PBEsol": 0.013, "PBEsol on the mesh": 0.019}, "spin_in_its_sphere_in_HSE06": {"s": 0.001, "p": 0.006, "d": 0.004}, "isotropic_a_MHz": {"HSE06": -5.7, "DD-PBE0": -5.88, "r²SCAN": -8.35, "PBEsol": -6.59, "PBEsol on the mesh": -24.8}, "axial_b_MHz": {"HSE06": -2.49, "DD-PBE0": -2.51, "r²SCAN": -2.52, "PBEsol": -2.51, "PBEsol on the mesh": -2.14}, "principal_values_in_HSE06_MHz": [-10.7, -3.41, -3.01], "axis_of_b_in_HSE06": "-0.06 0.96 0.26", "notes_on_the_results": {"caution": ["Between the one k-point and the mesh, PBEsol differs by over a third in this shell's largest hyperfine coupling, so every method is rough there."]}}, {"nucleus": "¹³C", "count": 2, "place_Å": "0.77 2.26 1.36", "from_the_nearest_atom_with_the_most_spin_Å": 1.89, "neighbours": "4 Si at 1.85 to 1.89 Å", "spin_on_each_atom": {"HSE06": 0.018, "DD-PBE0": 0.018, "r²SCAN": 0.017, "PBEsol": 0.018, "PBEsol on the mesh": 0.019}, "spin_in_its_sphere_in_HSE06": {"s": 0.001, "p": 0.008}, "isotropic_a_MHz": {"HSE06": 6.37, "DD-PBE0": 6.02, "r²SCAN": 7.3, "PBEsol": 5.34, "PBEsol on the mesh": 5.75}, "core's_part_of_a_in_HSE06_MHz": -1.6, "axial_b_MHz": {"HSE06": 2.0, "DD-PBE0": 1.98, "r²SCAN": 1.97, "PBEsol": 1.89, "PBEsol on the mesh": 1.99}, "principal_values_in_HSE06_MHz": [10.4, 4.59, 4.16], "axis_of_b_in_HSE06": "0.09 0.73 0.68"}], "agreement_between_methods": {"about": "Each is against HSE06. The overlap is 1 − Σ|s − s′|/Σ(|s| + |s′|) over all atoms, and is 1 where their spins are the same. The counts and the mean are over the shells above that have a principal value of 5 MHz or more in HSE06, and the mean is of the changes' sizes, in the principal value whose axis lies nearest to that of HSE06's largest.", "DD-PBE0": {"overlap_of_the_atoms'_spins": 0.98, "shells_with_the_same_sign_of_a": "8 of 8", "same_strongest_shell": true, "mean_change_in_the_largest_principal_value_percent": 7}, "r²SCAN": {"overlap_of_the_atoms'_spins": 0.98, "shells_with_the_same_sign_of_a": "8 of 8", "same_strongest_shell": true, "mean_change_in_the_largest_principal_value_percent": 12}, "PBEsol": {"overlap_of_the_atoms'_spins": 0.95, "shells_with_the_same_sign_of_a": "8 of 8", "same_strongest_shell": true, "mean_change_in_the_largest_principal_value_percent": 21}}, "host_crystal": {"space_group": "P6_3mc", "primitive_cell_Å": ["3.0779 0.0000 0.0000", "-1.5390 2.6655 0.0000", "0.0000 0.0000 10.0772"], "supercell_matrix": [[0, 4, 0], [2, -1, -1], [-5, -2, 0]], "nearest_image_Å": 12.3}, "run_times": ["a rough start in PBEsol or PBEsol+U, an HSE06 relaxation, and the couplings in HSE06 and then in the three other methods, and in PBEsol on a mesh, in VASP (159 atoms): 2,984 s on 16 vCPUs (Intel Xeon)."]}